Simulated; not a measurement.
{"formula": "Ba2Pt4InGa3", "space_group": "P-4m2", "property": "plasma frequency and Fermi velocity", "method": {"name": "r²SCAN", "program": "The DFT code and BoltzTraP2 26.3.1", "known_error": "In our tests on 28 metals, its plasma frequencies missed the measured ones by 13% in the median and were mostly too high, most of all in the magnets Fe and FeSn, at 1.7 and 2.6 times the measured."}, "notes": ["BoltzTraP2 interpolated the bands from 105 irreducible k-points. The sums over the Fermi surface are at 300 K, without spin–orbit coupling. The plasma frequency is Drude's, unscreened. All electrons are taken to have one mean free path λ, which isn't calculated. Correlations that make electrons heavier are left out."], "structure": {"cell": {"a": 4.551, "c": 10.526}, "sites": [["Ba", "2g", 0, 0.5, 0.2403], ["Pt", "1a", 0, 0, 0], ["Pt", "1b", 0.5, 0.5, 0], ["Pt", "2g", 0, 0.5, 0.6383], ["In", "1c", 0.5, 0.5, 0.5], ["Ga", "1d", 0, 0, 0.5], ["Ga", "2g", 0, 0.5, 0.8868]], "relaxed_in": "r²SCAN", "starting_structure": "a calculated one from the Alexandria database"}, "values": {"plasma_frequency_eV": 4.55, "rms_fermi_velocity_1e5_m_per_s": 6.03, "resistivity_times_mean_free_path_1e-16_ohm_m2": 14.9, "lowest_plasma_frequency_eV": 3.01, "highest_plasma_frequency_eV": 5.14, "resistivity_times_mean_free_path_along_best_axis_1e-16_ohm_m2": 11.5, "resistivity_times_mean_free_path_along_worst_axis_1e-16_ohm_m2": 36.6}, "ground_state": {"method": "r²SCAN", "program": "dft", "energy_above_hull_meV_per_atom": 39, "magnetic_order": "none"}, "notes_on_the_results": {"notes": ["The plasma frequency is 5.14 eV in the ab plane and 3.01 along c, with a root mean square of 4.55. On their own k-mesh, these sums have 0.47 states per eV and atom at the Fermi level.", "The resistivity times λ is 11.5 × 10⁻¹⁶ Ω m² in the ab plane and 36.6 along c, with a harmonic mean of 14.9."]}, "run_times": {"this_property": ["r²SCAN single point with band energies (10 atoms, 196 k-points, bands at 42 k-points): 34 s on 4 vCPUs (AMD EPYC).", "r²SCAN single point with band energies, 2 runs (10 atoms, 196 k-points): 19 s (bands at 105 k-points) and 49 s (bands at 320 k-points) on 16 vCPUs (AMD EPYC).", "BoltzTraP2, band interpolation and Boltzmann transport, 2 runs (10 atoms, 10 bands): 4 s (42 irreducible k-points) and 5 s (105 irreducible k-points) on 4 vCPUs (Intel Xeon).", "Together these used 21 vCPU-minutes."]}}